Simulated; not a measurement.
{"material": "amorphous SiO₂/largely crystalline HfO₂ with an oxide layer of 50% Li and 50% Ti", "family": "dipole layers between amorphous silica and largely crystalline hafnia", "design": {"dopant": "Li", "codopant": "Ti", "share": 50}, "added_cations_1e14_per_cm2": {"Li": 3.63, "Ti": 3.63}, "method": "Learned potentials made this structure. NEP89 quenched the two films, and PET-MAD relaxed them, and then, with every mass set to 25 u, melted the middle of the stack at 5000 K, held it at 3200 K for 4.5 ps, cooled it to 1400 K in 9 ps and then to 100 K, and relaxed it. r²SCAN at 500 eV (PAW, Γ point, dipole correction) then relaxed it for up to 12 steps, towards 0.12 eV/Å. Atoms tagged 0 stayed where the potentials put them, and those tagged 2 moved as one body. The undoped stacks' and crystalline oxides' values were calculated beforehand in the DFT code, with the same PAW files. A threshold shift is the vacuum step of a blank, which is the same stack with a layer of HfO₂, less this stack's.", "check_against_measurements": "This method missed its check: for six elements, differences between mean shifts were 0.32 V off, where 0.25 was allowed and predicting no change gives 0.44. That supports a large change's direction, and not its size. The other quantities are unchecked. No measured shift was compared for Li. Measured with Ti alone, in other stacks: about +0.25 V for 1 nm of its oxide (Maeng et al., Applied Physics Letters 96, 082905, 2010).", "limits": "There is no silicon channel, gate metal or fixed charge, and the layer was put at the interface by hand. The potentials have no explicit long-range electrostatics. PET-MAD's energies favour large dipoles more than r²SCAN's do, so it probably exaggerates differences between layers. The slab's free faces can set its gap. The melt's height is fixed by an assumed volume for each oxide, which the added thickness mostly repeats.", "note": "This is one small glass. Its step scatters from glass to glass by 0.6 to 1.2 V, depending on the layer, so only the mean of many is a prediction. A state's shares are as the DFT code divides it among the atoms, and another division would give other shares.", "zero_of_the_shifts": "The blank only adds HfO₂ to HfO₂, which should shift nothing, yet its vacuum step lies 0.26 ± 0.05 V from that of the stack with no layer, for an unknown cause. So the zero of these shifts is unsure by about that much, and those from the blank were mostly more negative than the measured ones.", "threshold_shift_of_all_cells_V": {"mean": -0.652, "standard_error": 0.075, "cells": 128, "mean_from_the_stack_with_no_layer": -0.387}, "r2SCAN": {"vacuum_step_hafnia_less_silica_eV": -0.602, "slab_gap_eV": 3.094, "highest_filled_state_shares": {"Si": 0.01, "O": 0.91, "Hf": 0.04, "Ti": 0.02, "Li": 0.03}, "lowest_empty_state_shares": {"Si": 0.01, "O": 0.19, "Hf": 0.01, "Ti": 0.78, "Li": 0.0}, "threshold_shift_V": -1.373, "largest_force_left_eV_per_angstrom": 0.143, "dopants": {"Li": {"effective_coordination_number": 2.75, "oxygen_bond_angstrom": 1.945, "share_of_its_oxygens_on_Si": 0.88, "share_of_its_oxygens_on_Hf": 0.38}, "Ti": {"effective_coordination_number": 4.57, "oxygen_bond_angstrom": 1.887, "share_of_its_oxygens_on_Si": 0.53, "share_of_its_oxygens_on_Hf": 0.41}}, "Si_O_Si_bridges": 40, "oxygens_on_one_Si": 16, "O_O_bonds": 0}, "structure_from_the_learned_potentials": {"cell_angstrom": [10.5, 10.5, 28.0], "elements": "Si Si O O O Si O Si Si O O Si O O Si O O O O O O Si O O Si Si Si Si O O O Si O O O O Si O Si O O O O O Si O O O Si O O Si O Si O O Si O O O Si O Si O O O O O Si O Si O O O O Hf O Hf O Hf O O Hf O Hf Hf O O Hf O O O Hf O Hf O Hf O O O Hf O Hf O Hf Hf O Hf O O O O O O O O O O O O Hf O O O O Hf Hf O O Hf O O O Hf Hf Hf O Hf O O Hf O O O O Ti O O O O O Ti Li O Ti O O Li Ti O Li Li", "tags": "011011000100011110110110101111011001110111111100100100111010000011000100212111112222122221121212211111221112212111212121221212121222212221112211111111111111111111", "positions_angstrom": [[5.265, 9.789, 6.244], [7.516, 5.766, 9.305], [9.928, 5.017, 13.09], [4.364, 3.748, 6.649], [8.672, 2.38, 9.386], [9.226, 5.377, 14.509], [2.082, 4.79, 7.3], [4.171, 7.804, 8.258], [0.012, 1.104, 6.971], [3.317, 9.847, 11.957], [4.382, 6.175, 7.977], [0.307, 8.926, 5.98], [2.952, 1.602, 7.454], [9.505, 9.296, 14.998], [9.242, 8.853, 11.338], [7.648, 5.587, 14.407], [5.991, 6.73, 12.95], [5.263, 8.869, 7.622], [9.856, 6.821, 14.855], [9.08, 10.399, 11.15], [6.665, 4.502, 8.77], [3.893, 8.483, 11.365], [1.791, 2.929, 9.202], [0.81, 10.486, 6.083], [10.351, 8.213, 14.135], [8.231, 9.89, 6.216], [2.857, 7.573, 13.982], [6.527, 7.515, 11.658], [10.17, 3.265, 11.214], [1.404, 0.952, 12.526], [0.596, 0.721, 8.469], [6.367, 6.568, 14.532], [9.462, 4.196, 15.572], [3.448, 6.298, 5.608], [4.139, 8.991, 5.318], [7.962, 8.102, 11.98], [2.718, 0.771, 11.616], [6.292, 2.925, 11.064], [2.056, 1.378, 8.787], [3.179, 7.413, 12.363], [9.524, 8.095, 9.829], [10.326, 8.373, 12.494], [6.58, 6.728, 10.218], [1.526, 5.142, 11.234], [9.349, 3.697, 9.878], [1.627, 3.418, 12.942], [1.498, 8.148, 5.188], [10.365, 4.466, 8.776], [9.474, 2.647, 16.03], [6.758, 9.815, 5.558], [2.825, 8.132, 7.399], [5.684, 3.514, 9.702], [8.307, 6.558, 8.069], [2.994, 7.885, 5.791], [3.708, 8.049, 9.794], [2.573, 0.537, 10.003], [0.498, 4.268, 12.174], [8.932, 0.849, 6.608], [1.439, 8.252, 14.475], [9.318, 9.075, 5.29], [3.603, 5.219, 6.869], [0.397, 2.699, 6.861], [4.455, 2.186, 7.256], [5.073, 0.924, 6.419], [4.27, 4.276, 10.14], [8.614, 5.109, 10.314], [5.297, 2.321, 8.655], [10.45, 8.149, 7.398], [1.056, 3.74, 7.969], [5.482, 8.71, 11.453], [9.045, 8.014, 8.227], [8.076, 9.159, 7.649], [2.248, 5.692, 22.752], [7.916, 7.53, 17.802], [9.243, 5.692, 22.748], [9.278, 8.928, 17.068], [7.362, 1.574, 13.133], [4.059, 5.545, 18.679], [3.885, 8.606, 14.671], [7.632, 0.806, 18.726], [9.236, 2.883, 22.808], [2.242, 0.442, 22.758], [0.494, 1.734, 22.386], [0.498, 0.48, 20.802], [6.026, 3.002, 16.75], [9.25, 9.571, 21.288], [9.248, 0.443, 22.76], [0.494, 3.206, 21.0], [3.995, 6.982, 22.384], [9.271, 5.046, 19.052], [4.001, 9.363, 17.153], [5.745, 8.132, 22.811], [7.387, 5.718, 18.61], [5.741, 0.442, 22.744], [2.047, 8.672, 17.551], [7.503, 0.475, 20.802], [2.246, 4.32, 21.281], [0.217, 7.589, 17.681], [2.252, 4.464, 19.158], [4.227, 4.335, 12.936], [5.655, 2.314, 13.022], [5.889, 1.871, 18.552], [9.241, 4.317, 21.282], [7.481, 5.728, 20.802], [0.613, 5.836, 18.612], [4.181, 0.573, 18.505], [6.558, 7.91, 15.421], [5.738, 4.322, 21.285], [2.248, 2.884, 22.809], [9.216, 1.881, 19.094], [2.245, 8.134, 22.81], [2.564, 6.969, 18.444], [2.263, 9.762, 19.148], [5.737, 4.558, 19.263], [7.5, 8.452, 20.999], [1.048, 4.934, 16.98], [5.741, 5.69, 22.763], [0.533, 10.064, 17.178], [3.983, 0.473, 20.797], [5.477, 6.92, 18.286], [5.746, 9.564, 21.281], [5.738, 2.882, 22.809], [4.06, 4.182, 17.08], [3.996, 8.449, 20.991], [5.782, 9.79, 19.085], [3.99, 1.733, 22.378], [2.118, 3.327, 17.205], [3.992, 3.196, 20.983], [5.151, 5.798, 15.256], [7.495, 6.982, 22.386], [0.498, 8.452, 20.989], [0.5, 5.73, 20.797], [7.488, 3.202, 20.99], [0.4, 0.892, 18.714], [0.498, 6.986, 22.38], [2.247, 9.57, 21.283], [4.0, 5.726, 20.8], [6.097, 8.52, 17.288], [10.09, 1.854, 14.688], [8.004, 2.133, 16.554], [7.491, 1.736, 22.38], [9.25, 8.132, 22.812], [2.219, 0.51, 15.083], [7.049, 4.626, 17.059], [2.742, 6.028, 14.512], [1.374, 1.856, 14.16], [9.277, 9.826, 19.049], [4.54, 1.228, 16.582], [7.518, 10.026, 17.096], [5.476, 3.222, 14.843], [4.749, 0.708, 13.848], [3.151, 3.989, 11.554], [0.393, 6.187, 10.015], [3.657, 2.102, 11.74], [3.931, 10.469, 15.198], [2.37, 1.714, 18.481], [0.217, 2.357, 17.09], [9.73, 0.943, 9.862], [3.872, 4.603, 14.796], [2.495, 3.137, 15.227], [8.677, 0.549, 13.951], [7.88, 1.563, 11.271]]}, "structure_after_r2SCAN": {"cell_angstrom": [10.5, 10.5, 28.0], "elements": "Si Si O O O Si O Si Si O O Si O O Si O O O O O O Si O O Si Si Si Si O O O Si O O O O Si O Si O O O O O Si O O O Si O O Si O Si O O Si O O O Si O Si O O O O O Si O Si O O O O Hf O Hf O Hf O O Hf O Hf Hf O O Hf O O O Hf O Hf O Hf O O O Hf O Hf O Hf Hf O Hf O O O O O O O O O O O O Hf O O O O Hf Hf O O Hf O O O Hf Hf Hf O Hf O O Hf O O O O Ti O O O O O Ti Li O Ti O O Li Ti O Li Li", "tags": "011011000100011110110110101111011001110111111100100100111010000011000100212111112222122221121212211111221112212111212121221212121222212221112211111111111111111111", "positions_angstrom": [[5.265, 9.789, 6.244], [7.553, 5.742, 9.299], [10.436, 5.356, 13.03], [4.364, 3.748, 6.649], [8.868, 2.361, 9.535], [9.635, 5.523, 14.43], [2.082, 4.79, 7.3], [4.171, 7.804, 8.258], [0.012, 1.104, 6.971], [3.524, 9.904, 11.944], [4.382, 6.175, 7.977], [0.307, 8.926, 5.98], [2.952, 1.602, 7.454], [10.066, 9.503, 14.666], [9.411, 8.865, 11.268], [8.068, 5.642, 14.126], [6.211, 6.793, 12.881], [5.263, 8.869, 7.622], [10.084, 7.039, 14.856], [9.314, 10.429, 11.23], [6.665, 4.502, 8.77], [4.134, 8.563, 11.335], [1.785, 2.921, 9.191], [0.81, 10.486, 6.083], [10.685, 8.253, 13.877], [8.231, 9.89, 6.216], [3.209, 7.49, 13.986], [6.708, 7.587, 11.588], [10.39, 3.456, 11.267], [1.572, 1.043, 12.445], [0.596, 0.721, 8.469], [6.813, 6.641, 14.395], [10.03, 4.31, 15.406], [3.448, 6.298, 5.608], [4.139, 8.991, 5.318], [8.143, 8.145, 11.943], [2.897, 0.812, 11.572], [6.431, 2.836, 10.974], [2.056, 1.378, 8.787], [3.639, 7.459, 12.403], [9.58, 8.152, 9.769], [10.584, 8.271, 12.247], [6.666, 6.772, 10.176], [1.899, 5.211, 11.152], [9.455, 3.742, 9.974], [1.935, 3.542, 12.906], [1.498, 8.148, 5.188], [10.365, 4.466, 8.776], [10.104, 2.76, 15.894], [6.758, 9.815, 5.558], [2.825, 8.132, 7.399], [5.756, 3.483, 9.683], [8.307, 6.558, 8.069], [2.994, 7.885, 5.791], [3.777, 8.087, 9.805], [2.653, 0.551, 9.978], [0.843, 4.426, 12.119], [8.932, 0.849, 6.608], [1.744, 8.108, 14.144], [9.318, 9.075, 5.29], [3.603, 5.219, 6.869], [0.397, 2.699, 6.861], [4.455, 2.186, 7.256], [5.073, 0.924, 6.419], [4.389, 4.287, 10.104], [8.596, 5.081, 10.35], [5.297, 2.321, 8.655], [10.45, 8.149, 7.398], [1.056, 3.74, 7.969], [5.719, 8.828, 11.326], [9.045, 8.014, 8.227], [8.076, 9.159, 7.649], [3.102, 5.696, 22.424], [8.747, 7.574, 17.484], [10.098, 5.695, 22.42], [10.096, 8.944, 16.719], [7.926, 1.808, 12.95], [4.886, 5.65, 18.385], [3.938, 8.518, 15.05], [8.439, 0.863, 18.399], [10.091, 2.886, 22.48], [3.097, 0.445, 22.43], [1.349, 1.737, 22.058], [1.353, 0.483, 20.474], [6.702, 3.237, 16.73], [10.104, 9.574, 20.96], [10.103, 0.446, 22.432], [1.348, 3.21, 20.672], [4.85, 6.985, 22.056], [10.102, 5.096, 18.732], [4.961, 9.529, 16.918], [6.599, 8.135, 22.483], [8.234, 5.803, 18.311], [6.595, 0.445, 22.416], [2.904, 8.66, 17.061], [8.358, 0.478, 20.474], [3.101, 4.323, 20.953], [1.08, 7.621, 17.319], [3.088, 4.538, 18.864], [4.737, 4.295, 12.873], [6.167, 2.343, 13.001], [6.63, 1.853, 18.28], [10.095, 4.32, 20.954], [8.336, 5.732, 20.474], [1.443, 5.902, 18.3], [4.912, 0.59, 18.301], [7.093, 8.024, 15.172], [6.593, 4.325, 20.957], [3.102, 2.887, 22.481], [10.064, 1.868, 18.847], [3.1, 8.137, 22.482], [3.426, 6.992, 18.008], [3.146, 9.738, 18.766], [6.569, 4.49, 18.853], [8.354, 8.456, 20.671], [1.752, 4.883, 16.738], [6.595, 5.693, 22.435], [1.367, 10.061, 16.812], [4.838, 0.476, 20.469], [6.357, 7.002, 18.173], [6.601, 9.567, 20.953], [6.592, 2.885, 22.481], [4.749, 4.235, 16.856], [4.851, 8.452, 20.663], [6.642, 9.841, 18.834], [4.845, 1.736, 22.05], [2.859, 3.306, 17.043], [4.847, 3.2, 20.655], [5.666, 5.922, 15.258], [8.349, 6.985, 22.058], [1.353, 8.456, 20.661], [1.354, 5.733, 20.469], [8.342, 3.205, 20.662], [1.197, 0.843, 18.408], [1.353, 6.989, 22.052], [3.102, 9.573, 20.955], [4.854, 5.729, 20.472], [6.919, 8.603, 17.099], [10.553, 1.951, 14.522], [8.686, 2.271, 16.546], [8.345, 1.739, 22.052], [10.105, 8.135, 22.484], [2.852, 0.594, 14.767], [7.822, 4.818, 16.709], [3.228, 5.946, 14.445], [1.844, 1.949, 14.076], [10.109, 9.824, 18.712], [4.925, 1.448, 16.406], [8.338, 10.067, 16.809], [6.109, 3.31, 14.781], [5.488, 0.591, 13.76], [3.478, 4.014, 11.636], [0.907, 6.32, 9.951], [3.848, 2.114, 11.751], [4.545, 10.593, 15.14], [3.079, 1.765, 18.371], [0.959, 2.369, 16.786], [10.049, 1.044, 10.058], [4.488, 4.605, 14.737], [3.148, 3.167, 15.033], [9.371, 0.703, 13.427], [8.005, 1.512, 11.056]]}, "run_times": ["melt and quench of 2 cells with the learned potential PET-MAD, 64 runs (162 atoms): 2,114 to 5,623 s each on 4 vCPUs (AMD EPYC, Intel Xeon).", "r²SCAN relaxation, 128 runs (162 atoms): 72 to 1,006 s each on 16 vCPUs (AMD EPYC, Intel Xeon).", "HSE06 single point, 4 runs (162 atoms): 407 to 1,090 s each on 16 vCPUs (AMD EPYC, Intel Xeon)."]}